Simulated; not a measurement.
{"formula": "Ga4TiO8", "space_group": "C2/m", "property": "dielectric response", "method": {"name": "r²SCAN perturbation theory, at 0 K", "program": "dft", "known_error": "In our tests against measurements, in r²SCAN, electronic permittivities under 5, in transition metals' compounds, were typically 10% off (4 crystals), and static ones from 20 to 40 were 16% off (20, mostly measured at room temperature)."}, "notes": ["The indices and the reflectance, at normal incidence, hold well below the gap and above the vibrations, and the polarisability is by Clausius and Mossotti's relation. A single permittivity is a mean over directions, and the single index and the reflectance follow from the mean electronic permittivity. The principal indices are listed lowest first, and the birefringence is their spread.", "Tensors have x along a and y in the plane of a and b, and a Born tensor is that of the atom at its site's listed position, with a row for each direction of the field. An element's sites are numbered in the structure's order.", "The listed frequencies are harmonic, at Γ and transverse, with each degenerate set given once. Stability away from Γ wasn't calculated.", "The remaining notes are on the crystal's structure and ground state.", "The gap in r²SCAN is typically 20 to 30% too narrow, by our tests."], "values": {"static_permittivity": 35.7, "electronic_permittivity": 4.1, "ionic_permittivity": 31.6, "refractive_index": 2.02, "principal_refractive_indices": [1.921, 2.073, 2.075], "birefringence": 0.154, "reflectance_below_the_gap": 0.115, "electronic_polarisability_Å3_per_formula_unit": 17.6, "static_permittivity_tensor": [[9.96, 0, 0.95], [0, 78.4, 0], [0.95, 0, 18.7]], "electronic_permittivity_tensor": [[3.7, 0, 0.06], [0, 4.31, 0], [0.06, 0, 4.29]], "born_charges_e": [{"site": "Ga1", "mean": 3.52, "tensor": [[3.43, 0, 0.1], [0, 3.42, 0], [0.05, 0, 3.69]]}, {"site": "Ga2", "mean": 2.96, "tensor": [[3.03, 0, -0.44], [0, 2.87, 0], [-0.1, 0, 2.97]]}, {"site": "Ti", "mean": 5.31, "tensor": [[3.33, 0, 0.97], [0, 6.76, 0], [0.39, 0, 5.84]]}, {"site": "O1", "mean": -2.05, "tensor": [[-2.61, 0, 0.35], [0, -2.26, 0], [0.11, 0, -1.3]]}, {"site": "O2", "mean": -2.42, "tensor": [[-1.61, 0, -0.99], [0, -2.11, 0], [-1.02, 0, -3.53]]}, {"site": "O3", "mean": -2.24, "tensor": [[-2.07, 0, -0.25], [0, -1.99, 0], [-0.2, 0, -2.66]]}, {"site": "O4", "mean": -2.41, "tensor": [[-1.83, 0, 0.74], [0, -3.32, 0], [0.97, 0, -2.09]]}], "infrared_active_frequencies_cm-1": [67, 142, 151, 208, 219, 261, 263, 308, 328, 391, 420, 456, 491, 516, 605, 682, 713, 733], "permittivity_that_each_adds": [20.4, 0.03, 0.32, 1.24, 0.41, 1.31, 2.33, 1.64, 1.27, 0.17, 0.26, 0.58, 0.15, 0.94, 0.33, 0.15, 0.0, 0.07], "other_optical_frequencies_cm-1": [107, 149, 158, 159, 225, 252, 283, 329, 350, 408, 430, 457, 509, 596, 647, 680, 749, 805], "highest_polar_longitudinal_frequency_cm-1": 805}, "structure": {"cell": {"a": 12.234, "b": 3.023, "c": 9.494, "beta": 124.29}, "sites": [["Ga", "4i", 0.2402, 0, 0.6362], ["Ga", "4i", 0.4643, 0, 0.2877], ["Ti", "2a", 0, 0, 0], ["O", "4i", 0.1075, 0, 0.689], ["O", "4i", 0.1657, 0, 0.2201], ["O", "4i", 0.3546, 0, 0.5406], ["O", "4i", 0.4428, 0, 0.0794]], "relaxed_in": "r²SCAN", "starting_structure": "a calculated one from the Materials Project"}, "ground_state": {"method": "r²SCAN", "program": "dft", "energy_above_hull_meV_per_atom": 5, "magnetic_order": "none"}, "notes_on_the_results": {"notes": ["Of the 31.6 that the ions add to the mean permittivity, 20.4 comes from the vibration at 67 cm⁻¹ (kinetic energy 88% Ti). The polar vibrations' mean frequency, weighted by what each adds and taken over inverse squares, is 83 cm⁻¹.", "The lowest optical vibration's kinetic energy is 88% Ti, and the highest one's 94% O.", "The structure's symmetry forbids piezoelectricity."]}, "run_times": {"this_property": ["r²SCAN DFPT Γ-point phonons, permittivity and Born charges with their ground state (13 atoms, 81 k-points, 160-point k-mesh for the field's response in a reduced basis): 6.5 min on 16 vCPUs (AMD EPYC)."]}}